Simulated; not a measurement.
{"formula": "Ba3Ag3Al", "space_group": "C2/m", "property": "Bader charges", "method": {"name": "r²SCAN, with Bader's analysis of the density", "program": "our DFT code", "known_error": "In our tests on over 100 crystals, our DFT code's and VASP's mean charges of an element differed by 0.01 e in the median, and by about 0.3 e at most, in perchlorates, where our DFT code's match a calculation with all the electrons."}, "notes": ["Sites are numbered by element in the order of the structure's list, and are given only where an element's atoms differ by 0.05 e or more.", "A Bader charge is not an oxidation state: in a salt it's usually smaller, and in an alloy it also counts how the atoms share the space.", "Our own script averages the atoms' charges, and gives any maximum of the density on a bond between two like atoms of a non-metal or metalloid to those atoms.", "Electrons between the atoms, as in an electride, count as an atom's unless the density has a maximum there."], "structure": {"cell": {"a": 12.622, "b": 4.76, "c": 16.582, "beta": 110.35}, "sites": [["Ba", "4i", 0.0254, 0, 0.3907], ["Ba", "4i", 0.1007, 0, 0.9208], ["Ba", "4i", 0.2462, 0, 0.2361], ["Ag", "4i", 0.3267, 0, 0.4582], ["Ag", "4i", 0.3997, 0, 0.92], ["Ag", "4i", 0.4427, 0, 0.7551], ["Al", "4i", 0.2558, 0, 0.5953]], "relaxed_in": "r²SCAN", "starting_structure": "a calculated one from the Alexandria database"}, "values": {"mean_charges_e": {"Ba": 1.12, "Ag": -1.24, "Al": 0.35}, "charges_of_unlike_sites_e": {"Ba1": 1.15, "Ba2": 1.09, "Ba3": 1.11, "Ag1": -1.4, "Ag2": -1.1, "Ag3": -1.21}, "mean_basin_volumes_Å3": {"Ba": 33.2, "Ag": 37.5, "Al": 21.3}}, "ground_state": {"method": "r²SCAN", "program": "our DFT code", "energy_above_hull_meV_per_atom": 39, "magnetic_order": "none"}, "run_times": {"this_property": ["Our DFT code, r²SCAN single point with Bader charges (14 atoms, 225 k-points): 33 s on 16 vCPUs (AMD EPYC)."]}}